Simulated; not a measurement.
{"formula": "Tm", "space_group": "P6_3/mmc", "property": "the elastic constants, and the bulk, shear and Young's moduli, in a hybrid", "method": {"name": "small strains in a hybrid, starting from the crystal as relaxed in r²SCANh", "program": "dft", "run_in": "r²SCANh", "by_quantity": ["elastic constant C₁₁, elastic constant C₁₂, elastic constant C₁₃, elastic constant C₃₃, elastic constant C₄₄, elastic constant C₆₆, isotropic Poisson's ratio, isotropic shear modulus, isotropic Young's modulus: r²SCANh; perhaps far from converged in the k-mesh"], "in_general": "The crystal is strained slightly along each independent direction, in the hybrid that relaxed it and its own magnetic order. Each cell's atoms are relaxed on a coarse k-mesh, and r²SCAN's change of stress on a fine one corrects for that, except in a magnetic or correlated insulator, or where a strain nearly closes r²SCAN's gap. The moduli are Hill's means at 0 K. The DFT code relaxes the crystal and each strained cell's atoms, and gives the stresses. Our own scripts combine them and fit the constants.", "caveats": ["A hybrid's shear constants of a metal may be far from converged on this k-mesh, and any instability may be the mesh's. In one test in PBE0, C₁₁ − C₁₂ ran from −29 to +86 GPa over five meshes.", "Our PAW files hold the 4f electrons of Tm in the core, as those of a trivalent ion, so its 4f moments and levels are left out unless a method treats that shell by name."]}, "caution": "Some of these results are doubtful; see the notes after them.", "values": {"bulk_modulus_in_GPa": 48, "shear_modulus_in_GPa": 37, "Young's_modulus_in_GPa": 89}, "structure": {"cell": {"a": 3.533, "c": 5.696}, "sites": [["Tm", "2c", "1/3", "2/3", 0.25]], "relaxed_in": "r²SCANh", "starting_structure": "a measured one from the Crystallography Open Database"}, "notes_on_the_results": {"notes": ["The DFT code strained the relaxed crystal in r²SCANh. Its largest moment is 0.39 μB. Its stresses are corrected for a coarse k-mesh by runs of r²SCAN. r²SCAN has next to no gap there, so that correction is rough. With unscreened exchange a metal's shear constants may be further off. In our tests of HSE06 on six metals, a third fewer k-points along each axis of the coarse mesh moved the bulk modulus by up to 1% and the shear modulus by up to 17%. None of the six had moments, and a magnet's moduli may move more. HSE06 is poor for d metals. In a magnetic alloy or element, r²SCANh has several states of the d orbitals, and one of lower symmetry may lie below this one. In our tests in HSE06 one did in four of eight such metals, by 0.04 to 0.21 eV per atom.", "Elastic constants in GPa (atoms relaxed under strains of about 2%, x along a and y in the plane of a and b): C₁₁ = 99.9, C₁₂ = 33.1, C₁₃ = 14.3, C₃₃ = 106, C₄₄ = 36.4.", "A polycrystal, by Hill's mean: bulk modulus 47.6 GPa, shear modulus 37.2 GPa, Young's modulus 88.5 GPa, Poisson's ratio 0.19.", "Held at the hybrid's lattice and not its own, and with its atoms relaxed, r²SCAN gives a bulk modulus of 44.8 GPa and a shear modulus of 32.9 GPa."], "on_the_method": {"caveats": ["The DFT code strained the relaxed crystal in r²SCANh. Its largest moment is 0.39 μB. Its stresses are corrected for a coarse k-mesh by runs of r²SCAN.", "r²SCAN has next to no gap there, so that correction is rough. With unscreened exchange a metal's shear constants may be further off. In our tests of HSE06 on six metals, a third fewer k-points along each axis of the coarse mesh moved the bulk modulus by up to 1% and the shear modulus by up to 17%.", "None of the six had moments, and a magnet's moduli may move more. HSE06 is poor for d metals. In a magnetic alloy or element, r²SCANh has several states of the d orbitals, and one of lower symmetry may lie below this one. In our tests in HSE06 one did in four of eight such metals, by 0.04 to 0.21 eV per atom."]}}, "run_times": {"this_calculation": ["r²SCAN relaxation in a fixed cell for the elastic constants, 5 runs (2 atoms, 7,935 k-points, spin-polarised): from 9 s (1 step) to 3.4 min (3 steps) on 16 vCPUs, summing to 5.5 min.", "r²SCANh relaxation in a fixed cell for the elastic constants, 5 runs (2 atoms, 847 k-points, spin-polarised, 1 step): 1.7 to 7.9 min each on 16 vCPUs, summing to 23 min.", "r²SCAN single point for the elastic constants, 13 runs (2 atoms, spin-polarised): from 15 s (847 k-points) to 75 s (7,935 k-points) on 4 vCPUs (Intel Xeon), summing to 8.1 min.", "r²SCAN single point for the elastic constants, 2 runs (2 atoms, 7,935 k-points, spin-polarised): 40 to 69 s each on 16 vCPUs.", "r²SCANh single point for the elastic constants, 2 runs (2 atoms, 1,176 k-points, spin-polarised): 2.5 to 11 min each on 16 vCPUs.", "r²SCANh single point for the elastic constants, unfinished (2 atoms, 1,176 k-points, spin-polarised): 5.0 h on 16 vCPUs (AMD EPYC).", "Together these used 92 vCPU-hours."]}}